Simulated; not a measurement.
{"formula": "CeZnPO", "space_group": "R-3m", "property": "magnetic ground state among collinear orders", "method": {"name": "r²SCAN", "program": "dft", "known_error": "On compounds of Ce, Yb and the actinides in our tests, it told rightly whether a magnet has a net moment or is an antiferromagnet in 29 of 41, and gave moments to 30 of 43 that have no magnetic order."}, "notes": ["The moments are spins alone, and a site's is that within a sphere whose radius is about 0.4 of its atom's shortest bond.", "r²SCAN leaves the 4f electron of trivalent Ce at the Fermi level, which can make an insulator a metal. A partly filled 4f shell has several states in r²SCAN, and a calculation can end in one that is up to 0.1 eV per atom above the lowest.", "Beside the open 4f shell of trivalent Ce, Eu or Yb, the gap in r²SCAN usually opens at the 4f levels, and was 4 to 8 times too narrow in our tests on five oxides.", "The moment on Ce is the spin alone, without the orbital moment, which opposes the spin and is usually larger."], "caution": "Some of these results are doubtful; see the notes after them.", "structure": {"cell": {"a": 3.99, "c": 31.245}, "sites": [["Ce", "6c", 0, 0, 0.1185], ["Zn", "6c", 0, 0, 0.304], ["P", "6c", 0, 0, 0.3849], ["O", "6c", 0, 0, 0.1949]], "relaxed_in": "r²SCAN", "starting_structure": "a calculated one from the Materials Project"}, "values": {"magnetic_order": "antiferromagnetic", "kind_of_order_is_decided_in_this_method": true, "net_moment_μB_per_formula_unit": 0.0, "site_moments_μB": {"Ce": [0.9, -0.9]}, "list_of_orders": [{"order": "the ground state's order (spins opposed in all of the Ce–Ce pairs at 3.79 Å and none at 7.40 Å)", "energy_meV_per_magnetic_atom": -4.4}, {"order": "spins opposed in all of the Ce–Ce pairs at 3.79 Å and all at 7.40 Å", "energy_meV_per_magnetic_atom": -4.1}, {"order": "spins opposed in 1/3 of the Ce–Ce pairs at 3.79 Å and none at 7.40 Å", "energy_meV_per_magnetic_atom": -1.6}, {"order": "spins opposed in 1/3 of the Ce–Ce pairs at 3.79 Å and all at 7.40 Å", "energy_meV_per_magnetic_atom": -1.6}, {"order": "parallel spins", "energy_meV_per_magnetic_atom": 0}]}, "ground_state": {"method": "r²SCAN", "program": "dft", "energy_above_hull_meV_per_atom": 0}, "notes_on_the_results": {"notes": ["By their coarse meshes of k-points, the list's energies can be several meV off.", "Spins are opposed in all of the Ce–Ce pairs at 3.79 Å and in none at 3.99 Å. The spins form (001) layers 3.0 to 7.4 Å apart, two up and two down.", "This is the lowest state found from nine collinear starts. The list's distances and energies, per Ce, are from rougher runs with fewer k-points, on the structure relaxed from parallel spins. With the full k-points, and relaxed only where that promised a gain, this state lies 4.3 meV per Ce below parallel spins. Relaxing this order promised next to no gain, so its structure is the one to which the parallel start relaxed. The list leaves out further states, from +0.1 up."]}}